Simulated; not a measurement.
{"formula": "Mg3MoO6", "space_group": "R-3", "property": "Seebeck coefficient against doping and temperature", "of": {"carriers": "electrons"}, "method": {"name": "Boltzmann equation at a constant relaxation time, on r²SCAN's bands with spin–orbit coupling", "program": "The DFT code and BoltzTraP2 26.3.1", "known_error": "In our only tests with gaps over 1 eV in r²SCAN, on three oxides and TiCoSb, whose gaps reach 2.2 eV, it fell short of all 14 measured coefficients, typically by a third."}, "notes": ["BoltzTraP2 interpolated the bands from 141 k-points that symmetry leaves distinct, and misses further points near the edges by about 2 meV.", "Each mass is that of one parabolic band with as many electrons and the same conductivity or Seebeck coefficient.", "The values without an axis are for grains of all orientations side by side.", "While one sign of carrier conducts, the coefficient depends on how the relaxation time changes with energy, and not on its length. The second set of values has scattering in proportion to the density of states, which in doped crystals missed measurements by more, nearly always falling short, and sometimes had the wrong sign.", "Doping only moves the Fermi level in the static crystal's bands, which is crude at 10²¹ per cm³. Phonon drag and polarons are left out, and whether the crystal can be so doped or so heated isn't calculated.", "The remaining notes are on the crystal's structure and ground state.", "The gap in r²SCAN is typically 20 to 30% too narrow, by our tests."], "caution": "Some of these results are doubtful; see the notes after them.", "structure": {"cell": {"a": 8.607, "c": 10.115}, "sites": [["Mg", "18f", 0.0429, 0.2701, 0.2063], ["Mo", "3a", 0, 0, 0], ["Mo", "3b", 0, 0, 0.5], ["O", "18f", 0.0214, 0.1865, 0.8861], ["O", "18f", 0.0241, 0.1975, 0.3971]], "relaxed_in": "r²SCAN", "starting_structure": "a calculated one from the Alexandria database"}, "values": {"net_doping_per_cm3": [1e+18, 1e+19, 1e+20, 1e+21], "seebeck_coefficient_microvolt_per_K": {"300 K": [-753, -555, -358, -171], "600 K": [-822, -624, -426, -229], "900 K": [-852, -653, -455, -256]}, "seebeck_coefficient_with_scattering_by_density_of_states_microvolt_per_K": {"300 K": [-684, -486, -290, -112], "600 K": [-785, -587, -389, -198], "900 K": [-830, -632, -434, -238]}, "seebeck_coefficient_by_axis_microvolt_per_K": {"a": {"300 K": [-741, -543, -346, -156], "600 K": [-810, -612, -413, -216], "900 K": [-845, -646, -448, -250]}, "c": {"300 K": [-774, -576, -379, -194], "600 K": [-839, -640, -442, -244], "900 K": [-860, -662, -463, -264]}}, "conductivity_over_relaxation_time_1e18_per_ohm_m_s": {"300 K": [0.0075, 0.075, 0.74, 6.4], "600 K": [0.0046, 0.046, 0.46, 4.3], "900 K": [0.0034, 0.034, 0.34, 3.2]}, "conductivity_over_relaxation_time_by_axis_1e18_per_ohm_m_s": {"a": {"300 K": [0.0071, 0.071, 0.7, 5.9], "600 K": [0.0039, 0.039, 0.39, 3.5], "900 K": [0.0027, 0.027, 0.27, 2.6]}, "c": {"300 K": [0.0083, 0.083, 0.82, 7.6], "600 K": [0.006, 0.06, 0.6, 5.7], "900 K": [0.0046, 0.046, 0.46, 4.5]}}, "fermi_level_above_the_conduction_band_bottom_eV": {"300 K": [-0.17, -0.11, -0.05, 0.02], "600 K": [-0.4, -0.28, -0.16, -0.03], "900 K": [-0.64, -0.47, -0.29, -0.1]}, "conductivity_mass_in_electron_masses": {"300 K": [3.7, 3.7, 3.8, 4.4], "600 K": [6.1, 6.1, 6.1, 6.6], "900 K": [8.3, 8.3, 8.4, 8.8]}, "seebeck_mass_in_electron_masses": {"300 K": [7.5, 7.5, 7.5, 7.4], "600 K": [6.4, 6.4, 6.4, 6.1], "900 K": [5.3, 5.3, 5.3, 5.1]}, "highest_power_factor_over_relaxation_time_1e10_W_per_m_K2_s": {"300 K": 19, "600 K": 22, "900 K": 21}, "doping_at_that_power_factor_per_cm3": {"300 K": 9e+20, "600 K": 1e+21, "900 K": 1e+21}, "seebeck_coefficient_at_that_power_factor_microvolt_per_K": {"300 K": -177, "600 K": -229, "900 K": -256}, "gap_of_these_bands_eV": 2.8}, "ground_state": {"method": "r²SCAN", "program": "dft", "energy_above_hull_meV_per_atom": 61, "magnetic_order": "none"}, "notes_on_the_results": {"notes": ["The bands have a gap of 2.80 eV, against a gap of 2.81 eV without spin–orbit coupling.", "Within 0.3 eV of their bottom, the conduction bands have minima at the zone-boundary point k = (0.5, 0.5, 0) (3 valleys), at Γ (one valley, 0.06 eV higher), at the zone-boundary point k = (0.5, 0.5, 0) (3 valleys, 0.07 eV higher), at Γ (one valley, 0.14 eV higher) and further off at other points. Here k is in the reciprocal axes of the conventional cell. Valleys with a barrier of under 15 meV between them count as one.", "The highest power factor is sought among the dopings of 10¹⁷ to 10²¹ per cm³ that give the coefficient the carriers' own sign, and leave the Fermi level within 0.5 eV of the gap. At 600 and 900 K it is still rising at one of those limits.", "The remaining notes are on the crystal's structure and ground state.", "Another structure of this formula, one from Alexandria in space group R3, lies 17 meV per atom below the crystal."]}, "run_times": {"this_property": ["r²SCAN+SOC single point with band energies, 2 runs (20 atoms, 54 k-points): 16 s (bands at 35 k-points) and 47 s (bands at 146 k-points) on 16 vCPUs (AMD EPYC).", "BoltzTraP2, band interpolation and Boltzmann transport (20 atoms, 20 bands, 141 irreducible k-points): 5 s on 4 vCPUs (AMD EPYC).", "BoltzTraP2, band interpolation and search for valleys (20 atoms, 20 bands, 141 irreducible k-points): 2 s on 4 vCPUs (AMD EPYC).", "Together these used 17 vCPU-minutes."]}}